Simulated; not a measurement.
{"formula": "Pd5Te7", "space_group": "C2/m", "property": "Bader charges", "method": {"name": "r²SCAN, with Bader's analysis of the density", "program": "our DFT code", "known_error": "In our tests on over 100 crystals, our DFT code's and VASP's mean charges of an element differed by 0.01 e in the median, and by about 0.3 e at most, in perchlorates, where our DFT code's match a calculation with all the electrons."}, "notes": ["Sites are numbered by element in the order of the structure's list, and are given only where an element's atoms differ by 0.05 e or more.", "A Bader charge is not an oxidation state: in a salt it's usually smaller, and in an alloy it also counts how the atoms share the space.", "Our own script averages the atoms' charges, and gives any maximum of the density on a bond between two like atoms of a non-metal or metalloid to those atoms.", "Electrons between the atoms, as in an electride, count as an atom's unless the density has a maximum there.", "The values leave out spin–orbit coupling."], "values": {"mean_charges_e": {"Pd": -0.13, "Te": 0.09}, "charges_of_unlike_sites_e": {"Te1": -0.07, "Te2": 0.13, "Te3": 0.1, "Te4": 0.12}, "mean_basin_volumes_Å3": {"Pd": 19.4, "Te": 27.9}}, "structure": {"cell": {"a": 13.587, "b": 4.015, "c": 11.571, "beta": 112.05}, "sites": [["Pd", "2a", 0, 0, 0], ["Pd", "4i", 0.1094, 0, 0.4251], ["Pd", "4i", 0.3156, 0, 0.1548], ["Te", "2d", 0, 0.5, 0.5], ["Te", "4i", 0.0477, 0, 0.7971], ["Te", "4i", 0.2871, 0, 0.6367], ["Te", "4i", 0.3314, 0, 0.9133]], "relaxed_in": "r²SCAN", "starting_structure": "a calculated one from the Alexandria database"}, "ground_state": {"method": "r²SCAN", "program": "our DFT code", "energy_above_hull_meV_per_atom": 103, "magnetic_order": "none"}, "run_times": {"this_property": ["Our DFT code, r²SCAN single point with Bader charges (12 atoms, 288 k-points): 20 s on 16 vCPUs (AMD EPYC)."]}}